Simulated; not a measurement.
{"formula": "Y6Ru5Ga", "space_group": "Immm", "property": "Mössbauer parameters", "of": {"nucleus": "99Ru"}, "method": {"name": "r²SCAN", "program": "dft", "known_error": "In our tests its isomer shifts missed 11 measured ones by 0.06 mm/s on average, of a range of 1.9."}, "notes": ["The parameters are for atoms at rest. Velocities are for the γ ray of 89.4 keV. The coupling is eQVzz, for the excited level's tabulated quadrupole moment Q of +231 mb (Stone, IAEA, INDC(NDS)-0833, 2021). A site's number counts its element's sites in the structure's order.", "The isomer shift is against Ru metal, from the density at the nucleus by a straight line that is fitted to the measured shifts of 11 sites. Four of those are complex ions, which we calculated in salts of our own choice. We haven't compared this nucleus's calculated couplings with measured ones."], "caution": "Some of these results are doubtful; see the notes after them.", "values": {"sites": {"Ru1": {"isomer_shift_mm_per_s": -0.13, "quadrupole_coupling_mm_per_s": 0.46, "Vzz_1e21_V_per_m2": 5.9, "asymmetry": 0.33, "Vzz_axis": "along b"}, "Ru2": {"isomer_shift_mm_per_s": -0.21, "quadrupole_coupling_mm_per_s": 0.03}, "Ru3": {"isomer_shift_mm_per_s": -0.15, "quadrupole_coupling_mm_per_s": -0.18, "Vzz_1e21_V_per_m2": -2.37, "asymmetry": 0.28, "Vzz_axis": "along b"}}, "mean_isomer_shift_mm_per_s": -0.17}, "structure": {"cell": {"a": 4.83, "b": 6.871, "c": 14.483}, "sites": [["Y", "4g", 0, 0.2386, 0], ["Y", "8l", 0, 0.2553, 0.3293], ["Ru", "2b", 0, 0.5, 0.5], ["Ru", "4i", 0, 0, 0.1668], ["Ru", "4j", 0.5, 0, 0.336], ["Ga", "2c", 0.5, 0.5, 0]], "relaxed_in": "r²SCAN", "starting_structure": "a guess, made by putting other elements into another crystal's structure, and relaxing or resizing it with learned potentials"}, "ground_state": {"method": "r²SCAN", "program": "dft", "energy_above_hull_meV_per_atom": 22, "magnetic_order": "none"}, "notes_on_the_results": {"notes": ["At Ru2, a coarser mesh of k-points changes the quadrupole coupling by 0.01 mm/s.", "So its gradient, in 10²¹ V/m², isn't given as a value: Vzz = +0.38 along c and η = 0.60.", "By Löwdin's projections, Ru1's d orbitals hold 7.54 electrons, and dxy + dx²−y² − (dxz + dyz)/2 − dz² is +0.06, with z along the axis of Vzz; Ru2's d orbitals hold 7.56 electrons, and dxy + dx²−y² − (dxz + dyz)/2 − dz² is +0.01, with z along the axis of Vzz; Ru3's d orbitals hold 7.55 electrons, and dxy + dx²−y² − (dxz + dyz)/2 − dz² is −0.01, with z along the axis of Vzz. These counts move charge from anions to cations, so they compare only between sites with like neighbours, and to about 0.03 electron. A positive imbalance makes Vzz more positive, but uneven p orbitals, which aren't counted, often outweigh it."]}, "run_times": {"this_property": ["r²SCAN single point with electric field gradients, 2 runs (12 atoms): 10 s (432 k-points) and 17 s (960 k-points) on 16 vCPUs (AMD EPYC).", "r²SCAN single point (12 atoms, 432 k-points): 14 s on 16 vCPUs (AMD EPYC).", "Together these used 11 vCPU-minutes."]}}